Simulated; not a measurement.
{"formula": "Tl3NpBr7", "space_group": "Cm", "property": "magnetic ground state among collinear orders", "method": {"name": "r²SCAN+rVV10", "program": "dft", "known_error": "On compounds of Ce, Yb and the actinides in our tests, it told rightly whether a magnet has a net moment or is an antiferromagnet in 29 of 41, and gave moments to 30 of 43 that have no magnetic order."}, "notes": ["The moments are spins alone, and a site's is that within a sphere whose radius is about 0.4 of its atom's shortest bond.", "The values with spin–orbit coupling rest on a further run, with no atom moved and the spins started along c. All the others leave it out. A small change in an actinide's spin doesn't show that the coupling matters little.", "A partly filled 5f shell has several states in r²SCAN, and a calculation can end in one that is up to 0.1 eV per atom above the lowest, with another gap and another ranking of the magnetic orders.", "The moments on neptunium are the spins alone, without the orbital moment, which opposes the spin and is usually as large or larger. The real moments on neptunium, and their order, may be quite different, or they may vanish.", "r²SCAN puts the filled 5f levels of neptunium too high and the empty ones too low, so the real gap may be much wider than r²SCAN's, as it was by 1.5 to 2 eV in our tests of three dioxides."], "caution": "Some of these results are doubtful; see the notes after them.", "values": {"magnetic_order": "ferromagnetic", "kind_of_order_is_decided_in_this_method": false, "net_moment_μB_per_formula_unit": 3.0, "magnetisation_T": 0.094, "site_moments_μB": {"Np": 2.98}, "with_spin_orbit": {"sizes_of_spin_moments_μB": {"Np": 2.83}, "net_spin_moment_μB_per_formula_unit": 2.88}, "without_it_on_the_same_k_points": {"sizes_of_spin_moments_μB": {"Np": 2.98}, "net_spin_moment_μB_per_formula_unit": 3.0}, "list_of_orders": [{"order": "spins opposed in none of the Np–Np pairs at 7.29 Å and all at 7.55 Å", "energy_meV_per_magnetic_atom": -31}, {"order": "spins opposed in all of the Np–Np pairs at 7.29 Å and none at 7.55 Å", "energy_meV_per_magnetic_atom": -30}, {"order": "spins opposed in half of the Np–Np pairs at 7.29 Å and all at 7.55 Å", "energy_meV_per_magnetic_atom": -30}, {"order": "spins opposed in all of the Np–Np pairs at 7.29 Å and all at 7.55 Å", "energy_meV_per_magnetic_atom": -30}, {"order": "parallel spins", "energy_meV_per_magnetic_atom": 0}]}, "structure": {"cell": {"a": 9.269, "b": 11.253, "c": 7.548, "beta": 109.83}, "sites": [["Tl", "2a", 0, 0, 0], ["Tl", "4b", 0.0846, 0.2448, 0.4504], ["Np", "2a", 0.5029, 0, 0.9169], ["Br", "2a", 0.1726, 0, 0.6916], ["Br", "2a", 0.3807, 0, 0.2052], ["Br", "2a", 0.6721, 0, 0.6698], ["Br", "4b", 0.2379, 0.3455, 0.1477], ["Br", "4b", 0.4265, 0.2355, 0.7642]], "relaxed_in": "r²SCAN+rVV10", "starting_structure": "a calculated one from the Alexandria database"}, "ground_state": {"method": "r²SCAN+rVV10", "program": "dft", "energy_above_hull_meV_per_atom": 58}, "notes_on_the_results": {"notes": ["By their coarse meshes of k-points, the list's energies can be several meV off.", "The crystal's relaxation moved far from the starting structure.", "The magnetic order is undecided, since the lowest states are too close to rank with confidence. One of them has opposed spins and no net moment, and the values are for another.", "No state is clearly lower than this one, of those found from 11 collinear starts. The list's distances and energies, per Np, are from rougher runs with fewer k-points, on the structure relaxed from parallel spins. With the full k-points, and relaxed only where that promised a gain, the best other state lies 0.1 meV per Np lower. That is so slight that parallel spins are shown by convention. The list leaves out further states, from −30 up.", "Started afresh as the opposed orders were, parallel spins lie at −31 meV per Np too, with another filling of the orbitals. So the differences from parallel spins in the list aren't couplings of the spins, and the order is in doubt."]}}